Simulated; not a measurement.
{"formula": "YScSe3", "space_group": "Cmcm", "property": "relaxed structure and formation energy", "method": {"name": "r²SCAN", "program": "dft", "known_error": "On compounds other than oxides and halides in our tests, it missed measured formation enthalpies by 0.06 eV per atom and volumes by 1.6% on average. Its competing phases and elements may have used any of our builds. Put on one zero, their energies agreed within 0.13 meV per atom in nine of ten, but about one magnetic run in fifty ended in another state."}, "notes": ["A learned potential took the relaxation's first steps, and DFT finished it. No distortion of lower symmetry was looked for, except any that an order of spins or orbitals brings, so the crystal may be unstable against one.", "The hull is built from a list of measured and predicted phases of these elements, in the same method. Most of those were relaxed by a learned potential and then loosely by DFT, which in a few left the potential's cell as it was.", "In our tests the cohesive energies of 22 transition metals missed by 0.4 eV per atom on average, and a compound carries its elements' errors in proportion.", "A label such as Se1 counts that element's sites, in the structure's order.", "The formation energy is relative to hcp Y (ferromagnetic in r²SCAN, unlike the real metal; the moments lower that metal by about 40 meV per Y atom), hcp Sc (ferromagnetic in r²SCAN, unlike the real metal; the moments lower that metal by about 40 meV per Sc atom) and trigonal Se.", "Our list of phases has no other structure of this formula, so none was compared."], "caution": "Some of these results are doubtful; see the notes after them.", "structure": {"cell": {"a": 3.874, "b": 12.67, "c": 9.648}, "sites": [["Y", "4c", 0, 0.2519, 0.25], ["Sc", "4a", 0, 0, 0], ["Se", "4c", 0, 0.9142, 0.25], ["Se", "8f", 0, 0.3576, 0.5627]], "relaxed_in": "r²SCAN", "before_relaxation": {"source": "a calculated one, made by putting other elements into a structure from the Materials Project or the Crystallography Open Database and relaxing it with the learned potential PET-OMat", "space_group": "Cmcm", "cell": {"a": 3.877, "b": 12.707, "c": 9.682}, "sites": [["Y", "4c", 0, 0.2515, 0.25], ["Sc", "4a", 0, 0, 0], ["Se", "4c", 0, 0.9149, 0.25], ["Se", "8f", 0, 0.3565, 0.5619]]}}, "values": {"formation_energy_eV_per_atom": -2.061, "energy_above_hull_meV_per_atom": 23, "cohesive_energy_eV_per_atom": 5.21, "band_gap_eV": 0.5, "gap_is_direct": false, "least_direct_gap_eV": 0.99, "density_g_per_cm3": 5.2, "volume_Å3_per_atom": 23.68, "magnetic_order": "none", "dimensions_of_bonding": 3, "is_polar": false, "nearest_neighbours_Å": {"Sc–Se": 2.65, "Y–Se": 2.83}, "neighbours": {"Y": "8 Se (2 at 2.83, 4 at 2.99 and 2 at 3.30 Å)", "Sc": "6 Se (2 at 2.65 and 4 at 2.72 Å) [ScSe₆ octahedron, angles 86 to 94°]", "Se1": "2 Sc at 2.65 Å and 2 Y at 2.83 Å", "Se2": "2 Sc at 2.72 Å (91° apart) and 3 Y (2 at 2.99 and 1 at 3.30 Å)"}, "shortest_distances_of_other_pairs_Å": {"Y–Y": 3.87, "Sc–Sc": 3.87}, "lowest_mixture_of_other_formulas": [{"formula": "Sc2Se3", "space_group": "Fddd", "share_of_atoms": 0.5, "formation_energy_eV_per_atom": -1.97, "structure_is_from": "the Materials Project"}, {"formula": "Y2Se3", "space_group": "Fddd", "share_of_atoms": 0.5, "formation_energy_eV_per_atom": -2.198, "structure_is_from": "the Materials Project"}], "energy_above_that_mixture_meV_per_atom": 23}, "notes_on_the_results": {"notes": ["With a gap as narrow as this crystal's, r²SCAN can put the wrong valley lowest, as it does in Ge.", "Through its 8 Se, Y shares faces with 2 Y, edges with 4 Y and 6 Sc, and corners with 4 Sc. Through its 6 Se, Sc shares edges with 6 Y and 2 Sc, and corners with 4 Y and 2 Sc (Sc–Se–Sc 131°).", "No moments survive from a start with parallel spins.", "The band gap is indirect, from Γ to the zone-boundary point k = (0, 1, 0). The least direct gap lies at a point near k = (0, 0.63, 0). Here k is in the reciprocal axes of the conventional cell.", "In r²SCAN, a gap as narrow as this crystal's is often half the real one, or less."]}, "run_times": {"relaxation_and_ground_state": ["The learned potential PET-MAD, first guess at the structure, which DFT may not use (10 atoms): 13 s on 4 vCPUs (AMD EPYC).", "r²SCAN single point, 3 runs (10 atoms): from 7 s (48 k-points, spin-polarised) to 14 s (160 k-points) on 4 vCPUs (Intel Xeon 6975P-C), summing to 31 s.", "r²SCAN relaxation (10 atoms, 96 k-points, 5 steps): 12 s on 4 vCPUs (AMD EPYC 9R45).", "r²SCAN single point with band energies, 2 runs (10 atoms, 96 k-points): 11 s (bands at 16 k-points) and 17 s (bands at 131 k-points) on 4 vCPUs (Intel Xeon 6975P-C).", "Together these used 5.6 vCPU-minutes."]}}